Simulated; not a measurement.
{"formula": "C3H6AuIN2S", "space_group": "P2_1/c", "property": "Mössbauer parameters", "of": {"nucleus": "197Au"}, "method": {"name": "r²SCAN+rVV10", "program": "dft", "known_error": "Those of linear gold(I) were 11 to 38% too small, and those of square-planar gold(III) up to 1.9 mm/s off, most of all where the measured one is near zero."}, "notes": ["Spin–orbit coupling is left out, which can move the gradients at and beside Au and I. In our tests it moved some heavy elements' by next to nothing, and Bi's in Bi₂Se₃ by over half.", "The remaining notes are on the crystal's structure and ground state.", "In our tests on compounds of Rh, Ir, Pd, Pt or Au with oxygen or a halogen, the gap in r²SCAN+rVV10 was typically 30 to 50% narrower than HSE06's, which may itself be too wide.", "With spin–orbit coupling a gap in r²SCAN+rVV10 is usually too narrow, so it needn't be nearer the real one than the gap without."], "caution": "The crystal's structure or ground state is in some doubt; see the notes after the results.", "values": {"sites": {"Au1": {"isomer_shift_mm_per_s": null, "quadrupole_splitting_mm_per_s": -5.54, "Vzz_1e21_V_per_m2": -50.7, "asymmetry": 0.42, "Vzz_axis": "towards a neighbouring S"}, "Au2": {"isomer_shift_mm_per_s": null, "quadrupole_splitting_mm_per_s": -4.16, "Vzz_1e21_V_per_m2": -38.0, "asymmetry": 0.45, "Vzz_axis": "towards a neighbouring I"}}}, "structure": {"cell": {"a": 6.321, "b": 14.105, "c": 8.197, "beta": 100.31}, "sites": [["Au", "2a", 0, 0, 0], ["Au", "2b", 0.5, 0, 0], ["C", "4e", 0.0176, 0.1159, 0.6554], ["C", "4e", 0.128, 0.1618, 0.413], ["C", "4e", 0.2852, 0.0877, 0.5031], ["N", "4e", 0.0111, 0.6798, 0.9657], ["N", "4e", 0.1744, 0.056, 0.6362], ["H", "4e", 0.0339, 0.1344, 0.2974], ["H", "4e", 0.1328, 0.7275, 0.9821], ["H", "4e", 0.2089, 0.2267, 0.3865], ["H", "4e", 0.244, 0.0129, 0.7297], ["H", "4e", 0.3094, 0.0288, 0.4223], ["H", "4e", 0.4408, 0.1189, 0.556], ["S", "4e", 0.1382, 0.6133, 0.6935], ["I", "4e", 0.461, 0.6634, 0.3553]], "relaxed_in": "r²SCAN+rVV10", "starting_structure": "a measured one from the Crystallography Open Database"}, "ground_state": {"method": "r²SCAN+rVV10", "program": "dft", "energy_above_hull_meV_per_atom": 146, "magnetic_order": "none"}, "notes_on_the_results": {"notes": ["The parameters are for atoms at rest. Velocities are for the γ ray of 77.3 keV. The splitting has the sign of eQVzz, for the ground level's tabulated quadrupole moment Q of +547 mb (Stone, IAEA, INDC(NDS)-0833, 2021). A site's number counts its element's sites in the structure's order.", "At Au1 the isomer shift comes out as +2.33 mm/s.", "At Au2 the isomer shift comes out as +1.17 mm/s.", "By Löwdin's projections in the DFT code, Au1's d orbitals hold 9.68 electrons, and dxy + dx²−y² − (dxz + dyz)/2 − dz² is +0.24, with z along the axis of Vzz; Au2's d orbitals hold 9.77 electrons, and dxy + dx²−y² − (dxz + dyz)/2 − dz² is +0.16, with z along the axis of Vzz. These counts move charge from anions to cations, so they compare only between sites with like neighbours, and to about 0.03 electron. A positive imbalance makes Vzz more positive, but uneven p orbitals, which aren't counted, often outweigh it.", "The isomer shift is against a source in Pt, from the density at the nucleus by a straight line that is fitted to the measured shifts of 12 sites. It misses those by nearly a fifth of their range, so the shift isn't given as a value.", "The remaining notes are on the crystal's structure and ground state.", "The ground state's band edges weren't searched for again with spin–orbit coupling, so its gap with that may be too wide."]}, "run_times": {"this_property": ["r²SCAN+rVV10 single point with electric field gradients (56 atoms, 60 k-points): 1.8 min on 4 vCPUs (Intel Xeon).", "r²SCAN+rVV10 single point (56 atoms, 60 k-points): 41 s on 16 vCPUs (AMD EPYC).", "Together these used 18 vCPU-minutes."]}}